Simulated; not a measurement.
{"formula": "Cs2ZnRu(CN)6", "space_group": "Fm-3m", "property": "orbital make-up of the electronic states", "method": {"name": "r²SCAN, with Löwdin's projections of the states", "program": "our DFT code", "known_error": "In our tests on 61 crystals, our DFT code and VASP agreed within 0.05 eV on a centre and 1 point on a share nine times in ten, but another choice of orbitals often changes a share by 10 to 60% of itself, and typically moves a centre by 0.1 eV, or by 0.3 for an early metal's d and 0.7 for a metal's p."}, "notes": ["Our DFT code projects the states on free atoms' orbitals, made orthogonal by Löwdin's method, and our own script averages over energy, so counts and shares are approximate.", "A shell's centre is the mean energy of the middle 80% of its filled states, over all its element's atoms, and its marks are the means around their 10% and 90% points. Its count includes its share of the bonds, so a formally empty shell has one too.", "What a shell has below the lowest energy that is counted, as in the 2s bands of N, O and F, is left out, so its count can be short.", "In our tests against measurement (in arXiv:1505.05245 and arXiv:2007.11150), r²SCAN put the d states of Zn and Cd 1.6 to 3.2 eV too high.", "Energies are from the valence-band top, and states are counted down to −12 eV, or −17 for Cs 5p and Zn 3d. A shell may have gaps between its marks, so its centre is a mean and needn't be a level. Weight in a distant band can pull a mark far out, and the centre too.", "The shares of the highest filled and the lowest empty state are means over any states that are degenerate with them. Those within 0.3 eV can differ, since a flatter band nearby can outweigh that state.", "The rest of the states lies in shells that aren't named, such as most elements' outer s, or in no orbital, as between the atoms. Most metals' empty p shells aren't projected on, so their neighbours' counts and shares take in part of that weight.", "The empty d shell of Cs isn't projected on, so the other atoms' shares take in part of that weight.", "These states are calculated without spin–orbit coupling, which would split Cs 5p.", "The remaining notes are on the crystal's structure and ground state.", "The gap in r²SCAN is typically 20 to 30% too narrow, by our tests."], "structure": {"cell": {"a": 10.602}, "sites": [["Cs", "8c", 0.25, 0.25, 0.25], ["Zn", "4a", 0, 0, 0], ["Ru", "4b", 0.5, 0.5, 0.5], ["C", "24e", 0.3102, 0, 0], ["N", "24e", 0.2002, 0, 0]], "relaxed_in": "r²SCAN", "starting_structure": "a calculated one from the Materials Cloud three-dimensional crystals database, as copied in the data set Massive Atomic Diversity"}, "values": {"filled_shells": {"Cs 5p": {"electrons_per_atom": 6.0, "centre_eV": -7.62, "lower_mark_eV": -7.7, "upper_mark_eV": -7.4}, "Zn 3d": {"electrons_per_atom": 9.9, "centre_eV": -4.42, "lower_mark_eV": -6.1, "upper_mark_eV": -2.1}, "Ru 4d": {"electrons_per_atom": 7.0, "centre_eV": -2.07, "lower_mark_eV": -6.4, "upper_mark_eV": -0.1}, "C 2p": {"electrons_per_atom": 2.5, "centre_eV": -3.62, "lower_mark_eV": -6.3, "upper_mark_eV": -2.3}, "N 2p": {"electrons_per_atom": 3.8, "centre_eV": -3.52, "lower_mark_eV": -6.7, "upper_mark_eV": -1.2}}, "shares_within_0.3_eV_of_the_valence_band_top_percent": {"Ru 4d": 66, "N 2p": 32, "the rest": 1}, "shares_within_0.3_eV_of_the_conduction_band_bottom_percent": {"C 2p": 48, "N 2p": 33, "Ru 4d": 1, "the rest": 17}, "shares_of_the_highest_filled_state_percent": {"Ru 4d": 66, "N 2p": 33}, "shares_of_the_lowest_empty_state_percent": {"C 2p": 42, "N 2p": 29, "Ru 4d": 2, "the rest": 26}}, "ground_state": {"method": "r²SCAN", "program": "our DFT code", "energy_above_hull_meV_per_atom": 0, "magnetic_order": "none"}, "notes_on_the_results": {"notes": ["The highest energy at which Cs 5p holds most of the states is −7.41 eV, with no empty range between that and the next filled states."]}, "run_times": {"this_property": ["Our DFT code, r²SCAN single point with density of states (16 atoms, 4×4×4 k-mesh, 9×9×9 k-mesh for the density of states): 9 s on 16 vCPUs (AMD EPYC)."]}}